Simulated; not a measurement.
{"formula": "HfOs2", "space_group": "P6_3/mmc", "property": "Mössbauer parameters", "of": {"nucleus": "189Os"}, "method": {"name": "r²SCAN", "program": "dft", "known_error": "These runs use's own PAW data, which differ from the ground state's."}, "notes": ["The parameters are for atoms at rest. Velocities are for the γ ray of 36.2 keV. The coupling is eQVzz, for the ground level's tabulated quadrupole moment Q of +860 mb (Stone, IAEA, INDC(NDS)-0833, 2021). A site's number counts its element's sites in the structure's order.", "The isomer shift is against a source of ¹⁸⁹Ir, from the density at the nucleus by a straight line that is fitted to the measured shifts of 5 sites. So few sites, none of them in an alloy, make the known error itself unsure, and three of them are complex ions, which we calculated in salts of our own choice. We haven't compared this nucleus's calculated couplings with measured ones.", "Spin–orbit coupling is left out, which can move the gradients at and beside Hf and Os. In our tests it moved some heavy elements' by next to nothing, and Bi's in Bi₂Se₃ by over half."], "caution": "The crystal's structure or ground state is in some doubt; see the notes after the results.", "values": {"sites": {"Os1": {"isomer_shift_mm_per_s": -1.03, "quadrupole_coupling_mm_per_s": -15.7, "Vzz_1e21_V_per_m2": -22.0, "asymmetry": 0, "Vzz_axis": "along c"}, "Os2": {"isomer_shift_mm_per_s": -1.4, "quadrupole_coupling_mm_per_s": -13.88, "Vzz_1e21_V_per_m2": -19.5, "asymmetry": 0.06, "Vzz_axis": "at right angles to c"}}, "mean_isomer_shift_mm_per_s": -1.31}, "structure": {"cell": {"a": 5.175, "c": 8.542}, "sites": [["Hf", "4f", "1/3", "2/3", 0.0673], ["Os", "2a", 0, 0, 0], ["Os", "6h", 0.8273, 0.6546, 0.25]], "relaxed_in": "r²SCAN", "starting_structure": "a calculated one from the Materials Project"}, "ground_state": {"method": "r²SCAN", "program": "dft", "energy_above_hull_meV_per_atom": 87, "magnetic_order": "none"}, "notes_on_the_results": {"notes": ["By Löwdin's projections in the DFT code, Os1's d orbitals hold 6.96 electrons, and dxy + dx²−y² − (dxz + dyz)/2 − dz² is +0.10, with z along the axis of Vzz; Os2's d orbitals hold 6.92 electrons, and dxy + dx²−y² − (dxz + dyz)/2 − dz² is +0.12, with z along the axis of Vzz. These counts move charge from anions to cations, so they compare only between sites with like neighbours, and to about 0.03 electron. A positive imbalance makes Vzz more positive, but uneven p orbitals, which aren't counted, often outweigh it.", "The remaining notes are on the crystal's structure and ground state.", "Learned potentials relaxed some other structures of this formula and put them higher, and DFT didn't calculate them, so one may still be lower."]}, "run_times": {"this_property": ["r²SCAN single point with electric field gradients (12 atoms, 1,152 k-points): 60 s on 4 vCPUs (Intel Xeon).", "r²SCAN single point with electric field gradients on a coarser k-mesh as a check (12 atoms, 600 k-points): 48 s on 4 vCPUs (Intel Xeon).", "r²SCAN single point (12 atoms, 600 k-points): 43 s on 4 vCPUs (AMD EPYC).", "Together these used 10 vCPU-minutes."]}}